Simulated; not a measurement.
{"formula": "Ba7Al13", "space_group": "P-3m1", "property": "Bader charges", "method": {"name": "r²SCAN, with Bader's analysis of the density", "program": "our DFT code", "known_error": "In our tests on over 100 crystals, our DFT code's and VASP's mean charges of an element differed by 0.01 e in the median, and by about 0.3 e at most, in perchlorates, where our DFT code's match a calculation with all the electrons."}, "notes": ["Sites are numbered by element in the order of the structure's list, and are given only where an element's atoms differ by 0.05 e or more.", "A Bader charge is not an oxidation state: in a salt it's usually smaller, and in an alloy it also counts how the atoms share the space.", "Our own script averages the atoms' charges, and gives any maximum of the density on a bond between two like atoms of a non-metal or metalloid to those atoms.", "Electrons between the atoms, as in an electride, count as an atom's unless the density has a maximum there."], "values": {"mean_charges_e": {"Ba": 1.03, "Al": -0.56}, "charges_of_unlike_sites_e": {"Ba1": 1.18, "Ba2": 1.02, "Ba3": 1.02, "Ba4": 0.99, "Al1": -0.55, "Al2": -0.85, "Al3": -0.49, "Al4": -0.49}, "mean_basin_volumes_Å3": {"Ba": 28.1, "Al": 26.9}}, "structure": {"cell": {"a": 6.039, "c": 17.274}, "sites": [["Ba", "1a", 0, 0, 0], ["Ba", "2c", 0, 0, 0.3929], ["Ba", "2d", "1/3", "2/3", 0.1084], ["Ba", "2d", "1/3", "2/3", 0.322], ["Al", "2d", "1/3", "2/3", 0.6538], ["Al", "2d", "1/3", "2/3", 0.9009], ["Al", "3f", 0.5, 0, 0.5], ["Al", "6i", 0.1616, 0.8384, 0.784]], "relaxed_in": "r²SCAN", "starting_structure": "a calculated one from the Materials Project"}, "ground_state": {"method": "r²SCAN", "program": "our DFT code", "energy_above_hull_meV_per_atom": 30, "magnetic_order": "none"}, "run_times": {"this_property": ["Our DFT code, r²SCAN single point with Bader charges (20 atoms, 192 k-points): 9 s on 16 vCPUs (AMD EPYC)."]}}